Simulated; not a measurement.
{"formula": "CsNiF3", "space_group": "P6_3/mmc", "property": "Bader charges", "method": {"name": "r²SCAN+U (U = 2.4 eV on Ni), with Bader's analysis of the density", "program": "our DFT code", "known_error": "In our tests on over 100 crystals, our DFT code's and VASP's mean charges of an element differed by 0.01 e in the median, and by about 0.3 e at most, in perchlorates, where our DFT code's match a calculation with all the electrons."}, "notes": ["A Bader charge is not an oxidation state: in a salt it's usually smaller, and in an alloy it also counts how the atoms share the space.", "Our own script averages the atoms' charges, and gives any maximum of the density on a bond between two like atoms of a non-metal or metalloid to those atoms.", "The remaining notes are on the crystal's structure and ground state.", "In our tests on five chlorides and bromides, the gap in r²SCAN with a U was up to 1.5 eV too narrow. We have tested no fluoride, whose gap may be several eV too narrow.", "r²SCAN+U can choose the wrong magnetic order, or give one to a crystal that really has none."], "values": {"mean_charges_e": {"Cs": 0.92, "Ni": 1.48, "F": -0.8}, "mean_basin_volumes_Å3": {"Cs": 28.7, "Ni": 9.1, "F": 13.0}}, "structure": {"cell": {"a": 6.046, "c": 14.532}, "sites": [["Cs", "2b", 0, 0, 0.25], ["Cs", "4f", "1/3", "2/3", 0.0951], ["Ni", "2a", 0, 0, 0], ["Ni", "4f", "1/3", "2/3", 0.6539], ["F", "6h", 0.5257, 0.0514, 0.25], ["F", "12k", 0.166, 0.332, 0.5785]], "relaxed_in": "r²SCAN+U (U = 2.4 eV on Ni)", "starting_structure": "a calculated one from the Materials Project"}, "ground_state": {"method": "r²SCAN+U", "program": "our DFT code", "energy_above_hull_meV_per_atom": 15, "magnetic_order": "ferrimagnetic"}, "notes_on_the_results": {"notes": ["The remaining notes are on the crystal's structure and ground state.", "The crystal lies 15 meV per atom above another structure of this formula, one from the Materials Project in space group R-3m."]}, "run_times": {"this_property": ["Our DFT code, r²SCAN+U single point with Bader charges (30 atoms, 108 k-points, spin-polarised): 33 s on 16 vCPUs (AMD EPYC)."]}}